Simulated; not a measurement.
{"formula": "Ba3Mo2O6N2", "space_group": "R-3m", "property": "elastic stiffness", "method": {"name": "r²SCAN, from the stresses under strains of about 1% with the atoms relaxed, at 0 K", "program": "dft", "known_error": "In our tests of r²SCAN on semiconductors and insulators without moments, the bulk modulus was typically 6% from the measured one (167 crystals), and the shear modulus 4%, mostly too high (57)."}, "notes": ["The constants are the independent ones, in Voigt's notation, with x along a and y in the plane of a and b.", "The first three moduli are a polycrystal's, as Hill's means of Reuss's and Voigt's bounds, and they give the sound speeds and the Debye temperature. The hydrostatic bulk modulus is a single crystal's, in the limit of zero pressure. The minimum conductivity is Cahill's estimate of what vibrations alone would carry in the same solid fully disordered, at high temperature, and isn't the crystal's.", "An elastically stable crystal can still have unstable vibrations.", "The remaining notes are on the crystal's structure and ground state.", "In a wide-gap oxide of Ti, V, Nb, Ta, Mo or W, the gap in r²SCAN is typically 0 to 15% below the measured edge of absorption, by our tests."], "caution": "The crystal's structure or ground state is in some doubt; see the notes after the results.", "values": {"bulk_modulus_GPa": 75.3, "shear_modulus_GPa": 31.4, "young_modulus_GPa": 82.7, "poisson_ratio": 0.32, "elastically_stable": true, "elastic_constants_GPa": {"C11": 104, "C12": 46.8, "C13": 56.3, "C33": 174, "C44": 29.4, "C14": -4.4}, "density_g_per_cm3": 5.45, "hydrostatic_bulk_modulus_GPa": 72.8, "bulk_modulus_bounds_GPa": [72.8, 77.9], "shear_modulus_bounds_GPa": [30.5, 32.4], "universal_anisotropy_index": 0.38, "bulk_over_shear_modulus": 2.4, "young_moduli_along_x_y_z_GPa": [75.3, 75.3, 132], "linear_compressibilities_along_x_y_z_per_TPa": [5.9, 5.9, 1.93], "longitudinal_sound_speed_km_per_s": 4.64, "transverse_sound_speed_km_per_s": 2.4, "mean_sound_speed_km_per_s": 2.69, "debye_temperature_K": 311, "minimum_lattice_thermal_conductivity_W_per_m_K": 0.79}, "structure": {"cell": {"a": 5.99, "c": 21.422}, "sites": [["Ba", "3a", 0, 0, 0], ["Ba", "6c", 0, 0, 0.2016], ["Mo", "6c", 0, 0, 0.4068], ["O", "18h", 0.167, 0.833, 0.1017], ["N", "6c", 0, 0, 0.3263]], "relaxed_in": "r²SCAN", "starting_structure": "a calculated one from the Materials Project"}, "ground_state": {"method": "r²SCAN", "program": "dft", "energy_above_hull_meV_per_atom": 9, "magnetic_order": "none"}, "notes_on_the_results": {"notes": ["The remaining notes are on the crystal's structure and ground state.", "The crystal lies 9 meV per atom above another structure of this formula, one from our own calculations in space group C2."]}, "run_times": {"this_property": ["r²SCAN relaxation in a fixed cell for the elastic constants, 5 runs (13 atoms, 108 k-points): from 6 s (2 steps) to 14 s (5 steps) on 16 vCPUs (AMD EPYC), summing to 51 s."]}}